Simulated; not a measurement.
{"formula": "TiTa2Nb", "space_group": "Fm-3m", "property": "orbital make-up of the electronic states", "method": {"name": "r²SCAN, with Löwdin's projections of the states", "program": "our DFT code", "known_error": "In our tests on 61 crystals, our DFT code and VASP agreed within 0.05 eV on a centre and 1 point on a share nine times in ten, but another choice of orbitals often changes a share by 10 to 60% of itself, and typically moves a centre by 0.1 eV, or by 0.3 for an early metal's d and 0.7 for a metal's p."}, "notes": ["Our DFT code projects the states on free atoms' orbitals, made orthogonal by Löwdin's method, and our own script averages over energy, so counts and shares are approximate.", "A shell's centre is the mean energy of the middle 80% of its filled states, over all its element's atoms, and its marks are the means around their 10% and 90% points. Its count includes its share of the bonds, so a formally empty shell has one too.", "Energies are from the Fermi level, and states are counted down to −17 eV. A shell may have gaps between its marks, so its centre is a mean and needn't be a level. Weight in a distant band can pull a mark far out, and the centre too.", "Densities of states are of both spins, and are converged to about 5%, except beside narrow peaks and in dips. Those at the Fermi level are averaged over about 0.1 eV, so beside a steep edge they take in its tail.", "The rest of the states lies in shells that aren't named, such as most elements' outer s, or in no orbital, as between the atoms. Most metals' empty p shells aren't projected on, so their neighbours' counts and shares take in part of that weight.", "These states are calculated without spin–orbit coupling, which would split Ta 5d.", "The remaining notes are on the crystal's structure and ground state.", "r²SCAN can give a metal moments that are too large, or that the real one lacks, and can choose the wrong order."], "values": {"filled_shells": {"Ti 3d": {"electrons_per_atom": 2.8, "centre_eV": -1.31, "lower_mark_eV": -3.2, "upper_mark_eV": -0.2}, "Ta 5d": {"electrons_per_atom": 4.0, "centre_eV": -1.64, "lower_mark_eV": -3.4, "upper_mark_eV": -0.3}, "Nb 4d": {"electrons_per_atom": 4.4, "centre_eV": -1.73, "lower_mark_eV": -3.5, "upper_mark_eV": -0.4}}, "states_at_the_fermi_level_per_eV_per_atom": 1.4, "mean_states_per_eV_per_atom_in_ranges_from_the_fermi_level": {"−1.5 to 0 eV": 1.53, "−0.3 to 0 eV": 1.5, "0 to 0.3 eV": 1.36, "0 to 1.5 eV": 0.78}, "shares_at_the_fermi_level_percent": {"Ta 5d": 41, "Ti 3d": 27, "Nb 4d": 17, "the rest": 15}, "states_at_the_fermi_level_per_eV_per_atom_of_its_element": {"Ti 3d": 1.51, "Ta 5d": 1.14, "Nb 4d": 0.96}}, "structure": {"cell": {"a": 6.586}, "sites": [["Ti", "4a", 0, 0, 0], ["Ta", "8c", 0.25, 0.25, 0.25], ["Nb", "4b", 0.5, 0.5, 0.5]], "relaxed_in": "r²SCAN", "starting_structure": "a calculated one from the Alexandria database"}, "ground_state": {"method": "r²SCAN", "program": "our DFT code", "energy_above_hull_meV_per_atom": 61, "magnetic_order": "ferromagnetic"}, "notes_on_the_results": {"notes": ["Within 1.5 eV of the Fermi level the density of states, per eV and atom and averaged over about 0.1 eV, is highest (2.12) at −1.25 eV. It stays above half of that from −1.53 to +0.47 eV, which reaches beyond those 1.5 eV. Within 1.5 eV of the Fermi level it is lowest (0.32) at +1.25 eV."]}, "run_times": {"this_property": ["Our DFT code, r²SCAN single point with density of states (4 atoms, 9×9×9 k-mesh, 17×17×17 k-mesh for the density of states, spin-polarised): 40 s on 4 vCPUs (Intel Xeon)."]}}